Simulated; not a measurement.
{"formula": "TaSi2", "space_group": "I4/mmm", "property": "electron–phonon coupling and superconductivity", "method": {"name": "Harmonic phonons and their coupling to the electrons by linear response in r²SCAN, without spin–orbit coupling, and then the isotropic Eliashberg equations, with an assumed μ* of 0.13, the conventional value (arXiv:cond-mat/9604124), which we take at the phonons' root mean square energy", "program": "dft", "known_error": "In our tests on 39 superconductors it gave 0.3 to 5.5 times the measured transition temperature, and typically 1.3 times, on 20 its λ was typically 1.5 times the value inferred from experiment, and a few metals that hardly superconduct, or don't, got transitions of up to 12 K."}, "notes": ["The mesh of phonons stands for a supercell 12 Å wide. The electrons' smearing of 0.4 eV, with which the phonons were calculated, can hide a weak charge-density wave. For the sums over the Fermi surface, the phonons and their coupling were interpolated onto a much denser mesh.", "Spin–orbit coupling is left out, which may matter with Ta.", "A transition temperature of zero means that none was found down to 0.1 K."], "caution": "The crystal's structure or ground state is in some doubt; see the notes after the results.", "values": {"electron_phonon_coupling_lambda": 0.31, "lambda_by_the_element_that_moves": {"Ta": 0.11, "Si": 0.19}, "three_lowest_branches_share_of_lambda_percent": 38, "most_strongly_coupled_share_of_the_zone_that_gives_half_of_lambda_percent": 36, "superconducting_temperature_K": 0.0, "superconducting_temperature_at_other_mu_star_K": {"0.10": 0.15, "0.16": 0}, "superconducting_temperature_anisotropic_K": 0.0, "sommerfeld_coefficient_with_phonon_enhancement_mJ_per_K2_per_mol_of_formula_units": 2.4, "states_of_both_spins_at_fermi_level_per_eV_per_atom": 0.26, "plasma_energy_eV": 5.9, "root_mean_square_fermi_speed_1e6_m_per_s": 0.86, "coupling_weighted_logarithmic_mean_phonon_energy_meV": 26, "coupling_weighted_root_mean_square_phonon_energy_meV": 31, "lambda_times_mean_square_phonon_energy_meV2": 300, "phonon_energy_below_which_half_of_lambda_lies_meV": 32, "highest_phonon_energy_meV": 45}, "measured": ["Measured on TaSi2 (P6222): Sommerfeld coefficient 1.07 mJ/(K²·mol of atoms) (low-temperature specific heat).", "Measured on TaSi2 (P6222): plasma energy 2.7 eV (optical).", "Measured on TaSi2 (P6222): plasma energy 2.6 eV (Drude fit to optical constants).", "Measured on TaSi2 (P6222): plasma energy 3.45 eV (optical).", "Measured on TaSi2 (P6222): superconducting temperature 0.353 K.", "Measured on TaSi2 (P6422): superconducting temperature 0.35 K (on a single crystal)."], "structure": {"cell": {"a": 3.267, "c": 8.153}, "sites": [["Ta", "2a", 0, 0, 0], ["Si", "4e", 0, 0, 0.3317]], "relaxed_in": "r²SCAN", "starting_structure": "a calculated one from the Alexandria database"}, "ground_state": {"method": "r²SCAN", "program": "dft", "energy_above_hull_meV_per_atom": 82, "magnetic_order": "none"}, "notes_on_the_results": {"notes": ["With an eighth of the points on the mesh for the Fermi surface, λ comes out within 1%. The full mesh's density of states is within 3% of the converged one. The phonons' own mesh wasn't refined. At q = (0.5, 0, 0.5) in the reciprocal axes of the cell that is given, where a distortion would double the primitive cell, the phonons are merely interpolated, so an instability there could be missed.", "The remaining notes are on the crystal's structure and ground state.", "The crystal lies 82 meV per atom above another structure of this formula, a measured one (COD 1532207) in space group P6_422."]}, "run_times": {"this_property": ["r²SCAN single point (3 atoms, 200 k-points): 4 s on 4 vCPUs (AMD EPYC).", "r²SCAN relaxation (3 atoms, 864 k-points, 5 steps): 8 s on 4 vCPUs (AMD EPYC).", "r²SCAN relaxation (3 atoms, 4,800 k-points, 4 steps): 6 s on 16 vCPUs (AMD EPYC).", "r²SCAN DFPT electron–phonon coupling with its ground state, Boltzmann resistivity and Eliashberg equations (3 atoms, 864 k-points, 32-point q-mesh, 16,384-point fine k- and q-mesh): 14 min on 16 vCPUs (AMD EPYC).", "Together these used 3.9 vCPU-hours."]}}